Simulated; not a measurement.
{"series": "Core levels after adsorption of water and the alcohols, ROH, on Mo(110), with half a layer of O in threefold hollows (2×1)", "what_changes": "the group R", "about": "These values are gathered from the members' own records, and the series may have further members that aren't given here. A pair of members is compared in the methods that have both. The methods disagree on it if two put it in opposite orders, each by more than any stated margin, and it's otherwise too close to tell if one is within that margin. Signs are counted likewise. A percentage is null where the mean size is within the margin. Agreement between methods doesn't show that they're right.", "quantities": [{"quantity": "O 1s binding energy from the Fermi level, in eV", "methods_and_checks": ["Plane-wave PAW DFT in VASP 6.6.1, as the difference of total energies with and without a core hole, corrected on a surface for the hole's periodic images. Each functional takes the same structure, which r²SCAN+rVV10 in our DFT code relaxed, mostly from a learned potential's proposal. Each element's binding energies are tied to one measured line, so the functionals' agreement on their size shows little, and it's their changes between members that test them. The runs have a frozen core, and on our test molecules r²SCAN's 2p shifts of Al, Si, P and S were on average 6 to 7% larger than all-electron PySCF's, by up to 0.6 eV, and some metals' were off by as large a share or more. A small shift whose initial- and final-state parts nearly cancel can be off by a larger one. A member with unlike atoms of an element gives the sort that its note names. Unless the quantity names an element, that atom can be of another element from one member to the next, as the one that binds comes first. Outside metals each face has its own zero, its vacuum level, so a change of binding energy between faces includes that of their potentials, and spectra wouldn't show it as it stands. Members can differ in their site and coverage, and their own records have the known errors."], "members": [{"member": "H2O", "note": "1s of O in H2O, bonded to 2 H, and to Mo of the surface", "r²SCAN": 533.95, "RPBE": 533.84, "PBEsol": 533.81}, {"member": "MeOH", "note": "1s of O in MeOH, bonded to H and C, and to 2 Mo of the surface", "r²SCAN": 533.95, "RPBE": 533.88, "PBEsol": 533.92}, {"member": "EtOH", "note": "1s of O in EtOH, bonded to H and C, and to 2 Mo of the surface", "r²SCAN": 533.88, "RPBE": 533.83, "PBEsol": 533.88}, {"member": "iPrOH", "note": "1s of O in iPrOH, bonded to H and C, and to 2 Mo of the surface", "r²SCAN": 533.61, "RPBE": 533.58, "PBEsol": 533.62}, {"member": "BuOH", "note": "1s of O in BuOH, bonded to H and C, and to 2 Mo of the surface; its sort is unchecked against measurements", "r²SCAN": 533.64, "RPBE": 533.59, "PBEsol": 533.63}], "agreement": {"margin": 0.1, "all methods": {"on_each_member's_sign": {"agree": 5, "disagree": 0}, "on_each_pair's_order": {"agree": 6, "disagree": 0, "too_close_to_tell": 4}}, "RPBE against r²SCAN": {"on_each_member's_sign": {"agree": 5, "disagree": 0}, "on_each_pair's_order": {"agree": 6, "disagree": 0, "too_close_to_tell": 4}, "mean_difference": -0.062, "mean_absolute_difference_as_percent_of_the_mean_size": 0.0, "mean_absolute_difference_in_changes_between_members_as_percent_of_their_mean_size": 18.2}, "PBEsol against r²SCAN": {"on_each_member's_sign": {"agree": 5, "disagree": 0}, "on_each_pair's_order": {"agree": 6, "disagree": 0, "too_close_to_tell": 4}, "mean_difference": -0.034, "mean_absolute_difference_as_percent_of_the_mean_size": 0.0, "mean_absolute_difference_in_changes_between_members_as_percent_of_their_mean_size": 33.3}}}, {"quantity": "shift of the named atom's line from the free molecule's, in eV", "methods_and_checks": ["Plane-wave PAW DFT in VASP 6.6.1, as the difference of total energies with and without a core hole, corrected on a surface for the hole's periodic images. Each functional takes the same structure, which r²SCAN+rVV10 in our DFT code relaxed, mostly from a learned potential's proposal. Each element's binding energies are tied to one measured line, so the functionals' agreement on their size shows little, and it's their changes between members that test them. The runs have a frozen core, and on our test molecules r²SCAN's 2p shifts of Al, Si, P and S were on average 6 to 7% larger than all-electron PySCF's, by up to 0.6 eV, and some metals' were off by as large a share or more. A small shift whose initial- and final-state parts nearly cancel can be off by a larger one. A member with unlike atoms of an element gives the sort that its note names. Unless the quantity names an element, that atom can be of another element from one member to the next, as the one that binds comes first. Outside metals each face has its own zero, its vacuum level, so a change of binding energy between faces includes that of their potentials, and spectra wouldn't show it as it stands. Members can differ in their site and coverage, and their own records have the known errors."], "members": [{"member": "H2O", "note": "1s of O in H2O, bonded to 2 H, and to Mo of the surface; counted from free H2O's O bonded to 2 H", "r²SCAN": -0.86, "RPBE": -1.16, "PBEsol": -0.94}, {"member": "MeOH", "note": "1s of O in MeOH, bonded to H and C, and to 2 Mo of the surface; counted from free MeOH's O bonded to H and C", "r²SCAN": -0.05, "RPBE": -0.3, "PBEsol": -0.11}, {"member": "EtOH", "note": "1s of O in EtOH, bonded to H and C, and to 2 Mo of the surface; counted from free EtOH's O bonded to H and C", "r²SCAN": 0.21, "RPBE": 0.0, "PBEsol": 0.2}, {"member": "iPrOH", "note": "1s of O in iPrOH, bonded to H and C, and to 2 Mo of the surface; counted from free iPrOH's O bonded to H and C", "r²SCAN": 0.21, "RPBE": 0.02, "PBEsol": 0.21}, {"member": "BuOH", "note": "1s of O in BuOH, bonded to H and C, and to 2 Mo of the surface; counted from free BuOH's O bonded to H and C; its sort is unchecked against measurements", "r²SCAN": 0.09, "RPBE": -0.11, "PBEsol": 0.08}], "agreement": {"margin": 0.1, "all methods": {"on_each_member's_sign": {"agree": 1, "disagree": 0, "too_close_to_tell": 4}, "on_each_pair's_order": {"agree": 9, "disagree": 0, "too_close_to_tell": 1}}, "RPBE against r²SCAN": {"on_each_member's_sign": {"agree": 1, "disagree": 0, "too_close_to_tell": 4}, "on_each_pair's_order": {"agree": 9, "disagree": 0, "too_close_to_tell": 1}, "mean_difference": -0.23, "mean_absolute_difference_as_percent_of_the_mean_size": 81.0, "mean_absolute_difference_in_changes_between_members_as_percent_of_their_mean_size": 11.2}, "PBEsol against r²SCAN": {"on_each_member's_sign": {"agree": 3, "disagree": 0, "too_close_to_tell": 2}, "on_each_pair's_order": {"agree": 9, "disagree": 0, "too_close_to_tell": 1}, "mean_difference": -0.032, "mean_absolute_difference_as_percent_of_the_mean_size": 11.3, "mean_absolute_difference_in_changes_between_members_as_percent_of_their_mean_size": 8.7}}}, {"quantity": "shift from the substrate's own line, of a surface atom that the species has changed, in eV", "methods_and_checks": ["Plane-wave PAW DFT in VASP 6.6.1, as the difference of total energies with and without a core hole, corrected on a surface for the hole's periodic images. Each functional takes the same structure, which r²SCAN+rVV10 in our DFT code relaxed, mostly from a learned potential's proposal. Each element's binding energies are tied to one measured line, so the functionals' agreement on their size shows little, and it's their changes between members that test them. The runs have a frozen core, and on our test molecules r²SCAN's 2p shifts of Al, Si, P and S were on average 6 to 7% larger than all-electron PySCF's, by up to 0.6 eV, and some metals' were off by as large a share or more. A small shift whose initial- and final-state parts nearly cancel can be off by a larger one. A member with unlike atoms of an element gives the sort that its note names. Unless the quantity names an element, that atom can be of another element from one member to the next, as the one that binds comes first. Outside metals each face has its own zero, its vacuum level, so a change of binding energy between faces includes that of their potentials, and spectra wouldn't show it as it stands. Members can differ in their site and coverage, and their own records have the known errors."], "members": [{"member": "H2O", "note": "3d5/2 of surface Mo bonded to O and 10 Mo, and to O of the species", "r²SCAN": 0.26, "RPBE": 0.21, "PBEsol": 0.22}, {"member": "MeOH", "note": "3d5/2 of surface Mo bonded to 2 O and 10 Mo, and to O of the species", "r²SCAN": 0.47, "RPBE": 0.42, "PBEsol": 0.42}, {"member": "EtOH", "note": "3d5/2 of surface Mo bonded to O and 10 Mo, and to O of the species", "r²SCAN": 0.3, "RPBE": 0.24, "PBEsol": 0.25}, {"member": "iPrOH", "note": "3d5/2 of surface Mo bonded to O and 10 Mo, and to O of the species", "r²SCAN": 0.3, "RPBE": 0.24, "PBEsol": 0.25}, {"member": "BuOH", "note": "3d5/2 of surface Mo bonded to O and 10 Mo, and to O of the species; its sort is unchecked against measurements", "r²SCAN": 0.3, "RPBE": 0.25, "PBEsol": 0.25}], "agreement": {"margin": 0.1, "all methods": {"on_each_member's_sign": {"agree": 5, "disagree": 0}, "on_each_pair's_order": {"agree": 4, "disagree": 0, "too_close_to_tell": 6}}, "RPBE against r²SCAN": {"on_each_member's_sign": {"agree": 5, "disagree": 0}, "on_each_pair's_order": {"agree": 4, "disagree": 0, "too_close_to_tell": 6}, "mean_difference": -0.054, "mean_absolute_difference_as_percent_of_the_mean_size": 16.6, "mean_absolute_difference_in_changes_between_members_as_percent_of_their_mean_size": null}, "PBEsol against r²SCAN": {"on_each_member's_sign": {"agree": 5, "disagree": 0}, "on_each_pair's_order": {"agree": 4, "disagree": 0, "too_close_to_tell": 6}, "mean_difference": -0.048, "mean_absolute_difference_as_percent_of_the_mean_size": 14.7, "mean_absolute_difference_in_changes_between_members_as_percent_of_their_mean_size": null}}}, {"quantity": "C 1s binding energy from the Fermi level, in eV", "methods_and_checks": ["Plane-wave PAW DFT in VASP 6.6.1, as the difference of total energies with and without a core hole, corrected on a surface for the hole's periodic images. Each functional takes the same structure, which r²SCAN+rVV10 in our DFT code relaxed, mostly from a learned potential's proposal. Each element's binding energies are tied to one measured line, so the functionals' agreement on their size shows little, and it's their changes between members that test them. The runs have a frozen core, and on our test molecules r²SCAN's 2p shifts of Al, Si, P and S were on average 6 to 7% larger than all-electron PySCF's, by up to 0.6 eV, and some metals' were off by as large a share or more. A small shift whose initial- and final-state parts nearly cancel can be off by a larger one. A member with unlike atoms of an element gives the sort that its note names. Unless the quantity names an element, that atom can be of another element from one member to the next, as the one that binds comes first. Outside metals each face has its own zero, its vacuum level, so a change of binding energy between faces includes that of their potentials, and spectra wouldn't show it as it stands. Members can differ in their site and coverage, and their own records have the known errors."], "members": [{"member": "MeOH", "note": "1s of C in MeOH, bonded to 3 H and O", "r²SCAN": 286.79, "RPBE": 286.7, "PBEsol": 286.58}, {"member": "EtOH", "note": "1s of C in EtOH, bonded to 2 H, O and C", "r²SCAN": 286.86, "RPBE": 286.77, "PBEsol": 286.72}, {"member": "iPrOH", "note": "1s of C in iPrOH, bonded to H, O and 2 C", "r²SCAN": 286.84, "RPBE": 286.77, "PBEsol": 286.76}, {"member": "BuOH", "note": "1s of C in BuOH, bonded to 2 H, O and C; its sort is unchecked against measurements", "r²SCAN": 286.61, "RPBE": 286.53, "PBEsol": 286.48}], "agreement": {"margin": 0.1, "all methods": {"on_each_member's_sign": {"agree": 4, "disagree": 0}, "on_each_pair's_order": {"agree": 2, "disagree": 0, "too_close_to_tell": 4}}, "RPBE against r²SCAN": {"on_each_member's_sign": {"agree": 4, "disagree": 0}, "on_each_pair's_order": {"agree": 3, "disagree": 0, "too_close_to_tell": 3}, "mean_difference": -0.0825, "mean_absolute_difference_as_percent_of_the_mean_size": 0.0, "mean_absolute_difference_in_changes_between_members_as_percent_of_their_mean_size": 8.8}, "PBEsol against r²SCAN": {"on_each_member's_sign": {"agree": 4, "disagree": 0}, "on_each_pair's_order": {"agree": 2, "disagree": 0, "too_close_to_tell": 4}, "mean_difference": -0.14, "mean_absolute_difference_as_percent_of_the_mean_size": 0.0, "mean_absolute_difference_in_changes_between_members_as_percent_of_their_mean_size": 50.0}}}]}